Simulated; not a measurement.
{"fragment": "MeCpH", "formula": "C6H8", "abbreviations": {"MeCpH": "1-methylcyclopentadiene, C6H8"}, "face": "Ru(0001)", "about": "Part of a network of reactions for the thermal atomic layer deposition of Ru on itself. The slab was cut from the crystal at rev-vdW-DF2's lattice (a = 2.711, c = 4.276 Å), and is 6.4 Å thick, with its lowest 50% of atoms held. In rev-vdW-DF2's tests of this slab with Cl, CO and an adatom, a finer k-mesh than the energies' moved an energy of adsorption by up to 0.01 eV (0.5%), a wider cell (where the site was the same) by 0.01 eV (0.6%), and more held layers by 0.07 eV (3.3%), where the percentages are of those energies' mean size.", "method": "Plane-wave PAW DFT. rev-vdW-DF2 made the structures and vibrations, from starts that learned potentials proposed, and r²SCAN+rVV10, optB88-vdW and RPBE are single points on those structures. optB88-vdW is close kin to rev-vdW-DF2, so their agreement shows little, and RPBE has no dispersion, so it binds large fragments too weakly. A star marks what is adsorbed. Each fragment is alone in its cell on a clean face, where a film that grows is crowded and rough. Energies are electronic, with no zero-point energy unless they say so. The slab is Ru64, with its lowest 32 atoms held, in a cell of 1.02 nm² by 25 Å, with a dipole correction. Its k-mesh is 2×2 shifted for structures and 3×3 shifted for energies, which are extrapolated from a Gaussian smearing of 0.2 eV. Each energy had a search for lower electronic states. rev-vdW-DF2's also tested for a magnet, and the other methods have spin only where it found one. Free molecules and solids were relaxed in rev-vdW-DF2 too, in cells and meshes of their own, and each method has one cutoff for them and the slab. Atoms count as bonded within 1.22 times the sum of their covalent radii plus 0.1 Å, and hollows of different stacking aren't told apart. Wavenumbers are with the slab held still, so by the reduced mass the stretch of a bond to one of its atoms is too low, by up to about half where that atom is much the lighter.", "search": "The learned potential PET-MAD relaxed 112 starts, which were made by docking it at random sites. It then tried 96 changes to the lowest. Another learned potential relaxed 144 more starts. DFT relaxed 5 of the proposed structures.", "known_errors": ["Against 9 binding energies of H, O and small molecules on Ru, Rh and Ir, derived from measurements, the mean absolute error was 0.33 eV (29% of the mean size) in rev-vdW-DF2, 0.49 (43%) in r²SCAN+rVV10, 0.33 (29%) in optB88-vdW and 0.29 (25%) in RPBE. In rev-vdW-DF2, all of them were too strong. RPBE's error is mostly that of NH₃ and two alkanes, which it binds too weakly or not at all. In rev-vdW-DF2, 7 differences between them of over 0.2 eV (0.61 on average) were 25% off, and 100% had the right sign. So rev-vdW-DF2 missed our pass mark (0.2 eV and 25%, with differences under 50% off and 85% right in sign). Trends between faces are barely tested. No measured case had a halogen, a precursor or a large ligand, or was on Mo or a compound.", "A random 75 early fragments were searched again, about three times as hard and from another seed. In rev-vdW-DF2 that found a state over 0.1 eV lower (3% of a mean formation energy) in 6 of them, by at most 0.8 eV. The larger ones among them had had about 50 to 65 starts on PET-MAD, where later ones have 112."], "first_starts_that_became_something_else_on_PET-MAD": {"cyclo[C(CH3)CH2CHCCH]* + H*": 5, "cyclo[C(CH3)CCHCHCH2]* + H*": 2, "cyclo[C(CH3)CH2CCHCH]* + H*": 1, "cyclo[C(C)(CH3)CH2CHCH]* + H*": 1}, "adsorption_energy_eV": {"reaction": "MeCpH(g) → MeCpH*", "rev-vdW-DF2": -2.4, "r²SCAN+rVV10": -2.78, "optB88-vdW": -2.25, "RPBE": -0.67, "range": "2.11 eV, 104% of their mean size (0.53 eV without RPBE)", "signs": "agree"}, "formation_energy_eV": {"reaction": "6 CH4(g) → MeCpH* + 8 H2(g)", "rev-vdW-DF2": 4.07, "r²SCAN+rVV10": 4.53, "optB88-vdW": 4.19, "RPBE": 6.46, "range": "2.39 eV, 50% of their mean size (0.46 eV without RPBE)", "signs": "agree"}, "desorption": {"about": "Whole, by detailed balance with an ideal gas, assuming that every collision sticks with no barrier, on 15 sites a nm². It may react sooner. The adsorbate's atoms vibrate harmonically on a rigid slab, with imaginary modes and those under 50 cm⁻¹ raised to that, which understates the entropy of what is loosely bound.", "°C": [200, 300, 400], "rev-vdW-DF2_zero_point_change_on_adsorbing_eV": -0.02, "free_energy_of_adsorption_at_10_Pa_eV": {"rev-vdW-DF2": [-1.02, -0.73, -0.44], "r²SCAN+rVV10": [-1.4, -1.11, -0.82], "optB88-vdW": [-0.87, -0.58, -0.3], "RPBE": [0.71, 1.0, 1.28]}, "log10_rate_constant_per_s": {"rev-vdW-DF2": [-6.9, -2.5, 0.6], "r²SCAN+rVV10": [-11.0, -5.8, -2.3], "optB88-vdW": [-5.4, -1.2, 1.7], "RPBE": [11.5, 12.7, 13.5], "range": [22.5, 18.5, 15.8], "range_without_RPBE": [5.6, 4.6, 4.0]}}, "in_rev-vdW-DF2": {"bonded": "C to 1 Ru (×4); H to 1 Ru", "bonds_to_the_slab_Å": {"C5–Ru(s)": [2.19], "C6–Ru(s)": [2.27], "C8–Ru(s)": [2.26], "C10–Ru(s)": [2.17], "H13–Ru(s)": [1.96]}, "own_bonds_Å": {"C1–C5": 1.51, "C5–C6": 1.44, "C6–C8": 1.48, "C8–C10": 1.44, "C5–C12": 1.52, "C10–C12": 1.52, "C12–H13": 1.15}, "bader_charge_e": -0.32, "bader_charges_e": {"C1": 0.03, "C5": -0.09, "C6": -0.15, "C8": -0.14, "C10": -0.12, "C12": -0.0}, "work_function_eV": {"clean": 5.3, "with_it": 4.25}, "d_band_centre_of_the_bonded_atoms_when_clean_eV": -1.46, "largest_move_of_a_slab_atom_Å": 0.14, "wavenumbers_cm-1": "69 78 111 186 256 269 305 334 362 471 555 594 720 773 790 832 878 889 915 941 968 986 1020 1043 1117 1194 1211 1281 1302 1354 1355 1406 1425 1517 2370 2844 2879 2927 2978 3055 3065 3077", "poses_and_their_eV_above_it_on_the_structures_mesh": [["C to 1 Ru (×4); H to 1 Ru", 0.0], ["C to 1 Ru (×4); H to 1 Ru", 0.03], ["C to 1 Ru (×4)", 0.13], ["H to 1 Ru (×2); C to 1 Ru; C to 2 Ru", 2.0]], "structure_Å": "C1 0.00 0.00 2.99; H2 0.38 1.00 2.71; H3 -0.19 0.01 4.08; H4 0.80 -0.73 2.79; C5 -1.27 -0.34 2.25; C6 -1.76 -1.70 2.15; H7 -1.20 -2.56 2.53; C8 -3.24 -1.68 2.14; H9 -3.82 -2.52 2.51; C10 -3.69 -0.31 2.20; H11 -4.64 -0.05 2.65; C12 -2.48 0.56 2.48; H13 -2.44 1.59 1.96; H14 -2.49 0.92 3.53; Ru(s) -1.10 -0.89 0.13; Ru(s) -3.84 -0.89 0.11; Ru(s) -2.47 1.46 0.01"}, "run_times": ["a search for a fragment's poses with the learned potential PET-MAD (78 atoms): 605 s on 16 vCPUs (AMD EPYC).", "relaxations with a learned potential, and not DFT (78 atoms): 8 s on one shared H100.", "rev-vdW-DF2 relaxation of a slab, 6 runs (64 to 78 atoms): 29 to 816 s each on 16 vCPUs (AMD EPYC, Intel Xeon).", "rev-vdW-DF2 single point on a slab, with a search for lower electronic states, 3 runs (64 to 78 atoms): 18 to 319 s each on 16 vCPUs (AMD EPYC).", "r²SCAN+rVV10 single point on a slab, with a search for lower electronic states, 2 runs (64 to 78 atoms): 115 to 157 s each on 16 vCPUs (AMD EPYC).", "optB88-vdW single point on a slab, with a search for lower electronic states, 2 runs (64 to 78 atoms): 35 to 57 s each on 16 vCPUs (AMD EPYC).", "RPBE single point on a slab, with a search for lower electronic states, 2 runs (64 to 78 atoms): 31 to 60 s each on 16 vCPUs (AMD EPYC, Intel Xeon).", "rev-vdW-DF2 force constants of an adsorbate by finite differences in the DFT code, 3 runs (78 atoms): 368 to 604 s each on 16 vCPUs (AMD EPYC, Intel Xeon)."]}